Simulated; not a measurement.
{"formula": "VPO4", "space_group": "Pnma", "property": "effective masses", "method": {"name": "r²SCAN+U without spin–orbit coupling or phonons, as the bare bands' conductivity masses, averaged over each edge's carriers at 300 K", "program": "The DFT code and BoltzTraP2 26.3.1"}, "notes": ["A carrier's mass is the harmonic mean over directions.", "The distance to the next band is the least at one k-point, among the states within 0.1 eV of the edge.", "The moments are held in their order, which a real crystal may have lost at 300 K. Another order, even of nearly the same energy, can halve or double a heavy mass.", "Values are capped at 50 mₑ. A heavier mass is only rough, and the interpolation's noise can make it far too light.", "These masses can depend strongly on the U, and with the same U two codes differed by a quarter in one of our tests. Real carriers in such a crystal may hop as small polarons, which are left out.", "Coordinates of k are in the reciprocal axes of the conventional cell.", "The remaining notes are on the crystal's structure and ground state.", "In our tests on oxides, the gap in r²SCAN with a U missed measured ones by 0.5 eV on average, and was about as often too wide as too narrow.", "r²SCAN+U can choose the wrong magnetic order, or give one to a crystal that really has none."], "caution": "Some of these results are doubtful; see the notes after them.", "structure": {"cell": {"a": 8.679, "b": 6.456, "c": 4.712}, "sites": [["V", "4a", 0, 0, 0], ["P", "4c", 0.1767, 0.25, 0.4763], ["O", "4c", 0.1178, 0.25, 0.7879], ["O", "4c", 0.356, 0.25, 0.445], ["O", "8d", 0.1211, 0.0528, 0.3323]], "relaxed_in": "r²SCAN+U (U = 1 eV on V)", "starting_structure": "a calculated one from the Alexandria database"}, "values": {"electron_mass_mₑ": 37, "electron_masses_by_direction_mₑ": {"along c": 25, "along a": 34, "along b": "over 50"}, "electron_density_of_states_mass_mₑ": 26, "effective_density_of_conduction_states_at_300_K_per_cm3": 3.4e+21, "conduction_bottom_at": "zone-boundary point k = (0.5, 0, 0.5)", "distance_to_the_next_conduction_band_of_its_spin_eV": 0.0, "hole_mass_mₑ": 41, "hole_masses_by_direction_mₑ": {"along c": 33, "along b": 36, "along a": "over 50"}, "hole_density_of_states_mass_mₑ": 23, "effective_density_of_valence_states_at_300_K_per_cm3": 2.9e+21, "valence_top_at": "zone-boundary point k = (0, 0.5, 0)", "distance_to_the_next_valence_band_of_its_spin_eV": 0.0}, "ground_state": {"method": "r²SCAN+U", "program": "dft", "energy_above_hull_meV_per_atom": 7, "magnetic_order": "antiferromagnetic"}, "notes_on_the_results": {"notes": ["Electrons, whose edge lies at the zone-boundary point k = (0.5, 0, 0.5): 24.7 mₑ along c, 34.0 along a and 91 along b, with a harmonic mean of 37.1. Their density-of-states mass, with all bands and valleys, is 26.3 mₑ. Two bands of one spin meet at the edge, to within 5 meV.", "Holes, whose edge lies at the zone-boundary point k = (0, 0.5, 0): 33.0 mₑ along c, 35.5 along b and 68 along a, with a harmonic mean of 41.0. Their density-of-states mass, with all bands and valleys, is 23.5 mₑ. At the edge's own wavevector, the next band of its spin lies 0.04 eV lower. Among the states within 0.1 eV of the edge, that vertical distance falls to zero.", "The gap of these bands, 1.77 eV, is well under HSE06's, 3.44, but HSE06 can overstate the gaps of such compounds, so either may be the nearer.", "The remaining notes are on the crystal's structure and ground state.", "The crystal lies 7 meV per atom above another structure of this formula, a measured one (COD 8103857) in space group Cmcm."], "on_the_method": {"known_error": "We have no test on magnets or on bands as narrow as its electrons' and holes', whose masses depend strongly on the functional and the U, and whose real carriers often hop as small polarons."}}, "run_times": {"this_property": ["r²SCAN+U single point with band energies, 4 runs (24 atoms, 144 k-points, spin-polarised): from 24 s (bands at 64 k-points) to 63 s (bands at 320 k-points) on 16 vCPUs (AMD EPYC), summing to 2.8 min.", "BoltzTraP2, band interpolation and Boltzmann transport (24 atoms, 8 bands, 216 irreducible k-points): 5 s on 4 vCPUs (AMD EPYC).", "Together these used 45 vCPU-minutes."]}}